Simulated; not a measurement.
{"formula": "Lu2CoB6", "space_group": "Pbam", "property": "plasma frequency and Fermi velocity", "method": {"name": "r²SCAN", "program": "The DFT code and BoltzTraP2 26.3.1", "known_error": "In our tests on 28 metals, its plasma frequencies missed the measured ones by 13% in the median and were mostly too high, most of all in the magnets Fe and FeSn, at 1.7 and 2.6 times the measured."}, "notes": ["BoltzTraP2 interpolated the bands from 750 irreducible k-points. The sums over the Fermi surface are at 300 K, without spin–orbit coupling. The plasma frequency is Drude's, unscreened. All electrons are taken to have one mean free path λ, which isn't calculated. Correlations that make electrons heavier are left out.", "These are the figures of the magnetic order that is given, and can change much with that order.", "The remaining notes are on the crystal's structure and ground state.", "r²SCAN can give a metal moments that are too large, or that the real one lacks, and can choose the wrong order."], "values": {"plasma_frequency_eV": 2.32, "rms_fermi_velocity_1e5_m_per_s": 3.19, "resistivity_times_mean_free_path_1e-16_ohm_m2": 31.7, "lowest_plasma_frequency_eV": 1.64, "highest_plasma_frequency_eV": 3.26, "resistivity_times_mean_free_path_along_best_axis_1e-16_ohm_m2": 16.8, "resistivity_times_mean_free_path_along_worst_axis_1e-16_ohm_m2": 62.6, "spin_polarisation_of_current_percent": 62}, "structure": {"cell": {"a": 8.957, "b": 11.308, "c": 3.481}, "sites": [["Lu", "4g", 0.0566, 0.1299, 0], ["Lu", "4g", 0.1757, 0.415, 0], ["Co", "4g", 0.14, 0.6798, 0], ["B", "4h", 0.0154, 0.2888, 0.5], ["B", "4h", 0.0531, 0.5662, 0.5], ["B", "4h", 0.1058, 0.9714, 0.5], ["B", "4h", 0.1338, 0.8162, 0.5], ["B", "4h", 0.2066, 0.2369, 0.5], ["B", "4h", 0.2524, 0.0818, 0.5]], "relaxed_in": "r²SCAN", "starting_structure": "a measured one from the Crystallography Open Database"}, "ground_state": {"method": "r²SCAN", "program": "dft", "energy_above_hull_meV_per_atom": 0, "magnetic_order": "ferromagnetic"}, "notes_on_the_results": {"notes": ["The plasma frequency is 3.26 eV along c, 1.68 along a and 1.64 along b, with a root mean square of 2.32.", "The resistivity times λ is 16.8 × 10⁻¹⁶ Ω m² along c, 52.1 along a and 62.6 along b, with a harmonic mean of 31.7.", "The mean plasma frequency is 2.09 eV for the majority spin and 1.01 eV for the minority spin, which add in squares. In these sums the two spins have 0.16 and 0.04 states per eV and atom, with root-mean-square velocities of 3.19 and 3.18 × 10⁵ m/s. With one relaxation time, the current's spin polarisation is 62%, in favour of the majority spin."]}, "run_times": {"this_property": ["r²SCAN single point with band energies, 14 runs (36 atoms, 252 k-points, spin-polarised): from 77 s (bands at 50 k-points) to 2.7 min (bands at 160 k-points) on 16 vCPUs (AMD EPYC), summing to 28 min.", "BoltzTraP2, band interpolation and Boltzmann transport, 4 runs (36 atoms): from 3 s (18 bands, 50 irreducible k-points) to 7 s (19 bands, 750 irreducible k-points) on 4 vCPUs (AMD EPYC), summing to 17 s.", "Together these used 7.5 vCPU-hours."]}}